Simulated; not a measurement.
{"formula": "Ba2PtZn6", "space_group": "P-3m1", "property": "optical response and colour of a metal", "method": {"name": "r²SCAN", "program": "dft", "known_error": "In our tests on 21 metals, its reflectance near 633 nm missed the measured one by 4 percentage points in the median, but by 19 to 28 in copper, TiN and AuAl₂, and in an earlier test by 38 in VN."}, "notes": ["The spectrum is that of independent particles, without local fields or spin–orbit coupling. The free electrons' damping isn't calculated, but taken as 0.1 eV. The transitions between bands are smeared by 0.1 eV, and their lifetimes, which would smooth peaks and dips, are left out.", "A reflectance is a flat surface's at normal incidence, and the colour is that of its mirror reflection in daylight. They and ε are means over polarisations. The film is free-standing and has that mean ε, and the sunlight is AM1.5G. The sphere is far smaller than the wavelength, and a value for a range is a mean over photon energy.", "The lowest plasmon is taken as the first energy at which ε₁ rises through zero with an ε₂ under 2, or under 5 if that zero is sharp. The strongest peak of energy loss can lie far higher. Over 8 eV ε₁ often grazes zero, so the plasmon can be many eV wide, and another zero could have counted. Its energy hasn't been tested against measurement."], "structure": {"cell": {"a": 6.314, "c": 5.906}, "sites": [["Ba", "2d", "1/3", "2/3", 0.1665], ["Pt", "1a", 0, 0, 0], ["Zn", "6i", 0.1547, 0.8453, 0.6677]], "relaxed_in": "r²SCAN", "starting_structure": "a calculated one from the Alexandria database"}, "values": {"unscreened_plasma_energy_of_free_electrons_eV": 4.27, "least_unscreened_plasma_energy_over_polarisations_eV": 4.11, "polarisation_of_plasmon_and_onset": "along c", "lowest_plasmon_eV": 10.3, "interband_onset_eV": null, "reflectance_percent": {"450 nm": 59, "550 nm": 64, "633 nm": 63, "650 nm": 64}, "permittivity_at_633_nm": {"ε1": -8.2, "ε2": 16}, "interband_ε2": {"0.5 eV": 80, "0.75 eV": 48, "1 eV": 32, "1.25 eV": 21, "1.5 eV": 22, "2 eV": 16, "3 eV": 7.0, "5 eV": 4.0}, "plasmonic_quality_−ε1/ε2_at_633_nm": 0.52, "colour_CIELAB": {"L*": 84, "a*": -2, "b*": 4, "C*": 5}, "sunlight_absorbed_by_an_opaque_piece_percent": 35, "daylight_through_a_10_nm_film_percent": 29, "width_of_hyperbolic_range_eV": 0.0, "absorption_of_a_small_sphere_in_water_um2_per_um3": {"400 to 700 nm": 25, "700 to 1350 nm": 5.5}, "mean_interband_ε2_from_800_to_2500_nm": 36}, "ground_state": {"method": "r²SCAN", "program": "dft", "energy_above_hull_meV_per_atom": 134, "magnetic_order": "none"}, "notes_on_the_results": {"notes": ["The free electrons' plasma energy is 4.27 eV (4.1 across c and 4.6 along c). The plasmon is given for light polarised along c, where the crystal conducts best. With the transitions between bands, the lowest plasmon lies at 10.30 eV, where that polarisation's ε₁ rises through zero and ε₂, with the free electrons' part, is 0.87.", "For light polarised along c, the ε₂ of the transitions between bands is already over 1 at 0.3 eV, the lowest energy that is looked at, so no onset is given. A clear window, in which it stays under 1 just above the plasmon, is looked for only where the plasmon lies under 5 eV.", "At 633 nm, by axis, ε is −4.9 + 18i across c and −15 + 12i along c. Depending on the polarisation, it reflects 58% across c and 75% along c, a contrast of 17 points.", "The absorption of a small sphere of it in water has no strong, clear peak between 0.5 and 5 eV, but rises to 123 μm² per μm³ by 5 eV. The sphere's plasmon needs ε₁ near −3.5 and a small ε₂."]}, "run_times": {"this_property": ["r²SCAN single point with independent-particle optics (9 atoms, 384 k-points, 130 bands, k·p interpolation between the k-points): 86 s on 4 vCPUs (Intel Xeon)."]}}